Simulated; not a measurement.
{"formula": "Sr2AlGeP", "space_group": "P2_1/m", "property": "point defect", "of": {"defect": "La on Sr's site", "site": ["Sr", "2e", 0.2295, 0.25, 0.9625]}, "method": {"name": "HSE06 supercell at one k-point, with the atoms held where r²SCAN+rVV10 left them after a search in PBEsol, and corrected for its size", "program": "VASP 6.6.1, with our DFT code for the band gap and the permittivities, and pydefect 0.10.1 for the correction"}, "notes": ["Charges from +1 to −1 were calculated, in a supercell of 50 atoms whose images lie 10.9 Å apart. There, at one mean-value k-point, away from Γ, VASP relaxed eleven defect structures with PBEsol, and then, with r²SCAN+rVV10, the best at each charge that the defect held. A relaxation stops, often at its first step in the second functional, once it is predicted to gain under 4 meV more in the first or 8 meV in the second, and that gain is counted. One that runs out of steps may have up to 50 meV left. The size correction (after Kumagai and Oba) uses a static permittivity of 17 to 22 by axis. Of two sites it is on the one that is lowest at a charge of +1, by 0.16 eV in PBEsol. Its other charges were started only there, and on another site its levels may differ.", "Only the nearest neighbours are listed, so longer bonds may be left out.", "A shallow level's depth isn't the hybrid's own, since the model takes its mass and permittivity from the study in r²SCAN."], "caution": "Some of these results are doubtful; see the notes after them.", "structure": {"cell": {"a": 7.521, "b": 4.246, "c": 9.296, "beta": 107.16}, "sites": [["Sr", "2e", 0.176, 0.25, 0.4004], ["Sr", "2e", 0.2295, 0.25, 0.9625], ["Al", "2e", 0.5078, 0.25, 0.7311], ["Ge", "2e", 0.6812, 0.25, 0.3031], ["P", "2e", 0.8235, 0.25, 0.8238]], "relaxed_in": "r²SCAN+rVV10", "starting_structure": "a calculated one from the Alexandria database"}, "values": {"host_band_gap_eV": 0.68, "stable_charges": [1, 0], "transition_levels": [{"charges": "+1/0", "above_valence_band_eV": 0.67, "below_conduction_band_eV": 0.02, "kind": "shallow donor"}]}, "ground_state": {"method": "r²SCAN+rVV10", "program": "our DFT code", "energy_above_hull_meV_per_atom": 47, "magnetic_order": "none"}, "notes_on_the_results": {"notes": ["VASP then ran HSE06 on two of the defect's structures and on the perfect cell, with the atoms held. Those are the states that were stable in r²SCAN or might become so, with any other spin that lay lowest in PBEsol but that neither of the two could hold, and the hybrid hasn't tested any other charge. The valence-band top is the perfect cell's highest level, moved by r²SCAN's step from its k-point to the true top, and the gap of 0.7 eV is HSE06's by our DFT code.", "As the Fermi level rises through the gap, the defect's charge goes from +1 to 0. (+1/0) is shallow: no deeper state of its electron was found, and a hydrogen-like model with a calculated band mass of 0.44 free-electron masses binds it by roughly 0.016 eV. No negative state was found to be stable in the gap.", "Counting from the valence-band top, the study from r²SCAN+rVV10's energies, in the same gap, has (+1/0) shallow, about 0.016 eV from the conduction-band bottom by a hydrogen-like model.", "At a charge of +1, it has 3 P at 2.82 to 2.91 Å, 2 Ge at 3.40 Å and 1 Al at 3.43 Å, where Sr had 3 P at 2.94 to 3.01 Å, 1 Al at 3.42 Å and 2 Ge at 3.47 Å.", "In HSE06 some of the charge is in a band at a charge of 0, so that state is left out.", "Where La has a partly filled d or f shell, its levels are less sure, since its structures and spins come from semilocal functionals, and a hybrid too can misplace such a shell. At a charge of −1 the extra electrons spread widely from each of the search's usual starting structures that settled in PBEsol, whose conduction band lies too low. So four distorted starting structures were relaxed again at a k-point where that band lies 0.36 eV higher. None gave a settled structure with those electrons localised in the gap. A DX centre isn't ruled out.", "These further numbers aren't settled. A state at a charge of 0 isn't counted, since some of the charge is in a band. If it is counted, then by HSE06's own states, at +1 and 0, (+1/0) lies 0.12 eV below the conduction-band bottom. The energy of so spread an electron depends on the cell. At its one k-point, the perfect crystal's lowest empty level lies 0.15 eV above the conduction-band bottom, and the electron gains up to 0.09 eV by exchange with itself.", "The remaining notes are on the crystal's structure and ground state.", "In r²SCAN+rVV10, a gap as narrow as this crystal's is often half the real one, or less."], "on_the_method": {"known_error": "Twenty donors' levels were 0.13 eV from measured ones on average, but the eight deeper than 0.1 eV were 0.3 off and the worst 1.2."}}, "run_times": {"this_property": ["Our DFT code, r²SCAN single point, 2 runs (10 atoms): 9 s (36 k-points) and 24 s (144 k-points) on 4 vCPUs (AMD EPYC).", "Our DFT code, r²SCAN single point with band energies (10 atoms, 84 k-points, bands at 142 k-points): 16 s on 16 vCPUs (AMD EPYC).", "Our DFT code, r²SCAN single point with band energies, 3 runs (10 atoms, 84 k-points): from 18 s to 19 s (both of those: bands at 30 k-points) on 4 vCPUs (AMD EPYC), summing to 55 s.", "Our DFT code, HSE06 single point with band energies (10 atoms, 48 k-points, bands at 4 k-points): 1.9 min on 16 vCPUs (Intel Xeon).", "Our DFT code, r²SCAN single point with band energies (10 atoms, 72 k-points, bands at 4 k-points): 12 s on 4 vCPUs (Intel Xeon).", "Our DFT code, r²SCAN DFPT Γ-point phonons, permittivity and Born charges with their ground state (10 atoms, 84 k-points, 360-point k-mesh for the density and further k-points of its own for the field's response): 4.4 min on 16 vCPUs (Intel Xeon).", "pydefect, finite-size charge corrections, 11 runs: 2 to 4 s each on 4 vCPUs, summing to 28 s.", "Its runs, timed or not, include those on the perfect crystal, and the semilocal search for the defect's structures."]}}